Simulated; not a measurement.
{"formula": "Ru3IrO8", "space_group": "Immm", "property": "electric field gradients and quadrupole couplings", "method": {"name": "r²SCAN", "program": "dft", "known_error": "These runs use the DFT code's usual PAW data, as the ground state did."}, "notes": ["The gradients are for atoms at rest. Vzz is the tensor's principal value of largest size. A coupling is the size of eQVzz/h, for the isotope's tabulated quadrupole moment Q (Stone, IAEA, INDC(NDS)-0833, 2021). A site's number counts its element's sites in the structure's order.", "Spin–orbit coupling is left out, which can move the gradients at and beside Ir. In our tests it moved some heavy elements' by next to nothing, and Bi's in Bi₂Se₃ by over half.", "The gradients are those of the magnetic state, whose order, uneven filling of the orbitals or slight distortion can give a site a gradient or an asymmetry that the structure's symmetry forbids. Where it makes a site's atoms differ, the largest is given. An NQR line leaves out the hyperfine field of that order, which would split it.", "The gradient at Ru depends on how its open d shell is filled, which spin–orbit coupling, left out here, can change. In our tests on four salts of Fe with nearly degenerate d orbitals, the splittings were mostly 1.6 to 3 times too large.", "The remaining notes are on the crystal's structure and ground state.", "Without a U, r²SCAN can turn an insulating oxide or halide with moments into a metal.", "The magnetic orders were compared without spin–orbit coupling, which is strong on Ru, and can change which is lowest.", "r²SCAN can give a metal moments that are too large, or that the real one lacks, and can choose the wrong order."], "caution": "Some of these results are doubtful; see the notes after them.", "values": {"sites": {"Ru1": {"Vzz_1e21_V_per_m2": 10.1, "asymmetry": 0.93, "isotope": "101Ru", "quadrupole_coupling_size_MHz": 113, "highest_NQR_line_MHz": 30.2}, "Ru2": {"Vzz_1e21_V_per_m2": 11.5, "asymmetry": 0.9, "isotope": "101Ru", "quadrupole_coupling_size_MHz": 127, "highest_NQR_line_MHz": 34.3}, "Ir": {"Vzz_1e21_V_per_m2": -19.9, "asymmetry": 0.87, "Vzz_axis": "along a", "isotope": "191Ir", "quadrupole_coupling_size_MHz": 392, "highest_NQR_line_MHz": 220}, "O1": {"Vzz_1e21_V_per_m2": -3.39, "asymmetry": 0.48, "isotope": "17O", "quadrupole_coupling_size_MHz": 2.1, "highest_NQR_line_MHz": 0.605}, "O2": {"Vzz_1e21_V_per_m2": 4.16, "asymmetry": 0.84, "isotope": "17O", "quadrupole_coupling_size_MHz": 2.58, "highest_NQR_line_MHz": 0.699}, "O3": {"Vzz_1e21_V_per_m2": -5.34, "asymmetry": 0.55, "isotope": "17O", "quadrupole_coupling_size_MHz": 3.3, "highest_NQR_line_MHz": 0.942}}}, "structure": {"cell": {"a": 6.259, "b": 6.347, "c": 6.341}, "sites": [["Ru", "2a", 0, 0, 0], ["Ru", "4f", 0.2507, 0.5, 0], ["Ir", "2b", 0, 0.5, 0.5], ["O", "4i", 0, 0, 0.3058], ["O", "4j", 0.5, 0, 0.3061], ["O", "8n", 0.2496, 0.1941, 0]], "relaxed_in": "r²SCAN", "starting_structure": "an ordered model of a disordered alloy, made by putting other elements into a structure from the Materials Project or the Crystallography Open Database and relaxing it with the learned potential PET-OMat"}, "ground_state": {"method": "r²SCAN", "program": "dft", "energy_above_hull_meV_per_atom": 0, "magnetic_order": "ferrimagnetic"}, "notes_on_the_results": {"notes": ["By Löwdin's projections in the DFT code, Ir's d orbitals hold 6.98 electrons, and dxy + dx²−y² − (dxz + dyz)/2 − dz² is −0.12, with z along the axis of Vzz. These counts move charge from anions to cations, so they compare only between sites with like neighbours, and to about 0.03 electron. A positive imbalance makes Vzz more positive, but uneven p orbitals, which aren't counted, often outweigh it.", "The gradient at Ir is less sure than the known error says.", "At Ru1, Ru2, O1, O2 and O3, a coarser mesh of k-points may change the gradient by up to a quarter, or by 0.04 × 10²¹ V/m² where it is small.", "Where the asymmetry is near 1, Vzz's sign and axis say little."]}, "run_times": {"this_property": ["r²SCAN single point with electric field gradients (12 atoms, 1,372 k-points, spin-polarised): 9.4 min on 4 vCPUs (Intel Xeon).", "r²SCAN single point with electric field gradients on a coarser k-mesh as a check (12 atoms, 9×9×9 k-mesh, spin-polarised): 84 s on 4 vCPUs (Intel Xeon).", "r²SCAN single point (12 atoms, 9×9×9 k-mesh, spin-polarised): 37 s on 16 vCPUs (AMD EPYC).", "Together these used 53 vCPU-minutes."]}}